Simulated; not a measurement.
{"formula": "Eu3Ag2", "space_group": "P4/mbm", "property": "orbital make-up of the electronic states", "method": {"name": "r²SCAN, with Löwdin's projections of the states", "program": "our DFT code", "known_error": "In our tests on 61 crystals, our DFT code and VASP agreed within 0.05 eV on a centre and 1 point on a share nine times in ten, but another choice of orbitals often changes a share by 10 to 60% of itself, and typically moves a centre by 0.1 eV, or by 0.3 for an early metal's d and 0.7 for a metal's p."}, "notes": ["Our DFT code projects the states on free atoms' orbitals, made orthogonal by Löwdin's method, and our own script averages over energy, so counts and shares are approximate.", "A shell's centre is the mean energy of the middle 80% of its filled states, over all its element's atoms, and its marks are the means around their 10% and 90% points. Its count includes its share of the bonds, so a formally empty shell has one too.", "Energies are from the Fermi level, and states are counted down to −12 eV, or −17 for Eu 5d. A shell may have gaps between its marks, so its centre is a mean and needn't be a level. Weight in a distant band can pull a mark far out, and the centre too.", "Densities of states are of both spins, and are converged to about 5%, except beside narrow peaks and in dips. Those at the Fermi level are averaged over about 0.1 eV, so beside a steep edge they take in its tail.", "The rest of the states lies in shells that aren't named, such as most elements' outer s, or in no orbital, as between the atoms. Most metals' empty p shells aren't projected on, so their neighbours' counts and shares take in part of that weight.", "The d shell of Eu is wide enough to take in part of the neighbours' states, so its weight in the filled states and at the Fermi level can be too high.", "These states are calculated without spin–orbit coupling, which would split Eu 4f.", "The remaining notes are on the crystal's structure and ground state.", "r²SCAN puts Eu's filled 4f levels too high, which narrows the gap of a compound of divalent Eu or closes it, and its volume can be 5% too small.", "r²SCAN can choose the wrong magnetic order in a metal."], "caution": "The crystal's structure or ground state is in some doubt; see the notes after the results.", "structure": {"cell": {"a": 8.396, "c": 4.357}, "sites": [["Eu", "2a", 0, 0, 0], ["Eu", "4h", 0.1662, 0.6662, 0.5], ["Ag", "4g", 0.377, 0.877, 0]], "relaxed_in": "r²SCAN", "starting_structure": "a measured one from the Crystallography Open Database"}, "values": {"filled_shells": {"Eu 5d": {"electrons_per_atom": 1.5, "centre_eV": -1.71, "lower_mark_eV": -4.6, "upper_mark_eV": -0.3}, "Eu 4f": {"electrons_per_atom": 6.9, "centre_eV": -0.6, "lower_mark_eV": -0.8, "upper_mark_eV": -0.5}, "Ag 4d": {"electrons_per_atom": 9.8, "centre_eV": -5.17, "lower_mark_eV": -5.6, "upper_mark_eV": -4.8}}, "states_at_the_fermi_level_per_eV_per_atom": 0.84, "mean_states_per_eV_per_atom_in_ranges_from_the_fermi_level": {"−1.5 to 0 eV": 3.2, "−0.3 to 0 eV": 0.65, "0 to 0.3 eV": 1.13, "0 to 1.5 eV": 1.12}, "shares_at_the_fermi_level_percent": {"Eu 5d": 64, "Eu 4f": 13, "Ag 4d": 2, "the rest": 21}, "states_at_the_fermi_level_per_eV_per_atom_of_its_element": {"Eu 5d": 0.9, "Eu 4f": 0.18, "Ag 4d": 0.032}}, "ground_state": {"method": "r²SCAN", "program": "our DFT code", "energy_above_hull_meV_per_atom": 2, "magnetic_order": "ferromagnetic"}, "notes_on_the_results": {"notes": ["Within 1.5 eV of the Fermi level the density of states, per eV and atom and averaged over about 0.1 eV, is highest (13.71) at −0.55 eV. It stays above half of that from −0.78 to −0.48 eV. Within 1.5 eV of the Fermi level it is lowest (0.15) at −1.45 eV.", "The remaining notes are on the crystal's structure and ground state.", "Learned potentials relaxed some other structures of this formula and put them higher, and DFT didn't calculate them, so one may still be lower."]}, "run_times": {"this_property": ["Our DFT code, r²SCAN single point with density of states (10 atoms, 200 k-points, 960-point k-mesh for the density of states, spin-polarised): 76 s on 16 vCPUs (AMD EPYC)."]}}